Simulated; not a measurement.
{"formula": "Tm6CoBi2", "space_group": "P-62m", "property": "magnetic ground state among collinear orders", "method": {"name": "r²SCAN+rVV10", "program": "our DFT code", "known_error": "On metals of V to Ni other than oxides and halides in our tests, it told rightly whether a magnet has a net moment or is an antiferromagnet in 82 of 96, made strong magnets' net moments 14% too large on average, and gave moments to 13 of 22 that have no magnetic order. Its competing phases and elements may have used one too. Put on one zero, their energies agreed within 0.13 meV per atom in nine of ten, but about one magnetic run in fifty ended in another state."}, "notes": ["The moments are spins alone, and a site's is that within a sphere whose radius is about 0.4 of its atom's shortest bond.", "A label such as Tm1 counts that element's sites, in the structure's order.", "The values with spin–orbit coupling rest on a further run, with no atom moved and the spins started along c. All the others leave it out. That run, and the one without it on the same k-points, are VASP's in r²SCAN, since our DFT code can't add it with our PAW files that hold 4f electrons in the core. VASP's hold them there too.", "The polarisation is averaged over about 0.1 eV.", "Moments that are too large can reverse the polarisation's sign, as they do in iron.", "Tm is calculated as trivalent, with its 4f electrons held in the core, so their moment and levels are left out. Its PAW file is pslibrary's, regenerated with an added f projector that was set by agreement with VASP.", "r²SCAN puts the magnetic metals Cr, Fe and Co too low in energy beside many of their compounds, so one that has been made can seem unstable, most of all where that element is among its competing phases.", "In our tests, without rVV10, r²SCAN made most magnetic metals' net moments too large, a few by over half. A weak moment can be several times too large, and even a large one may not be real.", "The ground state's values with spin–orbit coupling are our DFT code's without it, plus the changes that VASP finds in r²SCAN, since our DFT code can't add it with our PAW files that hold 4f electrons in the core."], "caution": "Some of these results are doubtful; see the notes after them.", "structure": {"cell": {"a": 8.149, "c": 4.06}, "sites": [["Tm", "3f", 0.3906, 0, 0], ["Tm", "3g", 0.766, 0, 0.5], ["Co", "1a", 0, 0, 0], ["Bi", "2d", "1/3", "2/3", 0.5]], "relaxed_in": "r²SCAN+rVV10", "starting_structure": "a calculated one from the Materials Project"}, "values": {"magnetic_order_without_4f_moments": "ferromagnetic", "kind_of_order_is_decided_in_this_method": true, "net_moment_without_4f_moments_μB_per_formula_unit": 3.14, "magnetisation_without_4f_moments_T": 0.16, "site_moments_without_4f_moments_μB": {"Tm1": 0.19, "Tm2": 0.06, "Co": 1.14}, "spin_polarisation_at_fermi_level_percent_without_4f_moments": 43, "with_spin_orbit": {"sizes_of_spin_moments_without_4f_moments_μB": {"Tm": {"from": 0.06, "to": 0.19}, "Co": 1.13}, "net_spin_moment_without_4f_moments_μB_per_formula_unit": 3.13}, "without_it_on_the_same_k_points": {"sizes_of_spin_moments_without_4f_moments_μB": {"Tm": {"from": 0.06, "to": 0.19}, "Co": 1.16}, "net_spin_moment_without_4f_moments_μB_per_formula_unit": 3.14}, "list_of_orders": [{"order": "parallel spins", "energy_meV_per_magnetic_atom": 0}, {"order": "spins opposed in none of the Co–Co pairs at 4.06 Å and 1/3 at 8.15 Å", "energy_meV_per_magnetic_atom": 46}, {"order": "spins opposed in none of the Co–Co pairs at 4.06 Å and 2/3 at 8.15 Å", "energy_meV_per_magnetic_atom": 77}, {"order": "spins opposed in all of the Co–Co pairs at 4.06 Å and none at 8.15 Å", "energy_meV_per_magnetic_atom": 171}]}, "ground_state": {"method": "r²SCAN+rVV10", "program": "our DFT code", "energy_above_hull_meV_per_atom": 8}, "notes_on_the_results": {"notes": ["By their coarse meshes of k-points, the list's energies can be several meV off.", "This is the lowest state found from six collinear starts. The list's distances and energies, per Co, are from rougher runs with fewer k-points, on the structure relaxed from parallel spins. With the two compared states relaxed and with the full k-points, the best other state of short period lies 68 meV per Co higher. An order that turns over less often, as with two layers up and two down, lies closer to parallel spins, at +46 meV per Co in the rougher runs, but isn't counted as the best other state. The list leaves out further states, from +179 up.", "Its lanthanide's own metal may have a lower magnetic order or stacking than we have counted, which could raise the energy above the hull slightly."]}}